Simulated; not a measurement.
{"material": "amorphous Mg₁O₀.₆₁N₀.₂₆ on InGaAs₂", "family": "amorphous insulators on silicon, germanium and other cubic channels", "design": {"channel": "InGaAs2", "host": "Mg", "guest": null, "share": 0.4, "nitrogen": 0.3}, "what": "one periodic stack of amorphous Mg₁O₀.₆₁N₀.₂₆ and InGaAs₂(001), with two interfaces", "formula": "Ga24In24Mg103As40N30O70", "method": "A stack is periodic, with two abrupt interfaces on InGaAs₂(001), and has no native oxide, interlayer, hydrogen or fixed charge. Both of the channel's faces end in Ga and In. The insulator has just enough extra anions to take the electrons of the faces' cut bonds. The channel is an unstrained, ordered cell of eight atoms, and not a random alloy. The insulator was melted and quenched between the faces by the learned potential PET-MAD, with every mass set to 25 u, under restraints that keep the channel whole, its back bonds free of anions, the anions apart and the film unpolarised. Then r²SCAN relaxed it for up to about eight steps at one k-point, with the channel's inner planes held, and lined up the two sides by the potentials at their atoms. The insulator's edges are medians over 6 cells of the glass alone, which PET-MAD quenched and r²SCAN relaxed. They are from PBE0 with 1/ε∞ of exact exchange, in one snapshot of PET-MAD's zero-point and 300 K vibrations. The channel's edges are HSE06's at r²SCAN's lattice, with the valence edge raised as spin–orbit coupling raises r²SCAN's. The code is our DFT code, but for the channel's lattice and spin–orbit shift and the glass's ε∞, which are VASP's.", "check_against_measurements": {"summary": "This method failed its check, against internal photoemission from one group on 12 channels and photoemission from seven groups on silicon. Between channels, a change in the insulator's conduction edge over the channel's valence edge was 0.68 eV off (root mean square), where 0.5 was allowed and predicting no change gives 0.70. A change of insulator was 0.69 eV off for electrons, against 0.64, and 0.87 for holes, against 0.92. Without silica, both were about twice as far off as predicting no change. Against internal photoemission, the conduction edges of insulators other than silica lay 0.5 eV too low on silicon, on average, and 0.5 eV too high on germanium. Barriers for holes were 0.7 eV too high on average, and Al₂O₃'s and HfO₂'s on silicon 0.9 to 2.3 eV too high. Nine of the alloy channels weren't compared, SiGe among them. The channel's gap, which the barrier for electrons subtracts, is unchecked, as are the density, the permittivity and the bonds.", "properties": {}}, "caveats": ["The potential feels no long-range field, and it sets where the ions near the interface end up, and so the interface's dipole. Melting eight pairs again in r²SCAN moved their mean barriers by up to 0.7 eV, and the standard errors leave that out.", "A stack has a gap if r²SCAN gives it over 0.3 eV at its one k-point. The others are averaged in, and the mean is unsound if they are the majority.", "By our own rule, a cell is partly crystallised if its cations' strongest Bragg peak is over half a perfect crystal's. Glassy ones have 0.15 to 0.4 of it, and some lie between.", "The hybrid's gaps of these glasses can miss those of real films by about 2 eV either way. Silica's is 9.9 eV against a measured 8.9 (Afanas'ev and Stesmans, 2000)."], "this_stack": {"electron_barrier_ev": 1.47, "hole_barrier_ev": 1.264, "r2scan_gap_at_one_k_point_ev": 1.287}, "mean_of_all_stacks": {"electron_barrier_ev": 1.502, "hole_barrier_ev": 1.232, "percent_with_a_gap": 80.0}, "partly_crystallised": false, "strongest_bragg_peak_of_the_cations": 0.321, "mean_atom_of_the_channel_faces": {"bonds_to_insulator_anions": 1.688, "bonds_to_insulator_cations": 0.562, "bonds_along_the_face": 0.0, "share_with_under_four_bonds": 0.25}, "largest_force_left_ev_angstrom": 0.073, "quench_ps": 13.8, "structure_from_learned_potential": {"lattice_angstrom": [[11.782, 0.0, 0.0], [0.0, 11.782, 0.0], [0.0, 0.0, 35.488]], "sites_fractional": [["Ga", 0.9998, 0.9821, 0.4207], ["In", 0.2432, 0.2543, 0.411], ["Ga", 0.0526, 0.5111, 0.4303], ["In", 0.2226, 0.7192, 0.405], ["Ga", 0.5023, 0.0147, 0.4223], ["In", 0.7083, 0.2285, 0.4195], ["Ga", 0.484, 0.4708, 0.4123], ["In", 0.7559, 0.7662, 0.4129], ["As", 0.1146, 0.3887, 0.3739], ["As", 0.3881, 0.1279, 0.3746], ["As", 0.1111, 0.8765, 0.3716], ["As", 0.3984, 0.6274, 0.3734], ["As", 0.6162, 0.3702, 0.3719], ["As", 0.89, 0.1342, 0.3812], ["As", 0.6079, 0.8838, 0.374], ["As", 0.8945, 0.6216, 0.3808], ["Ga", 0.9983, 0.2518, 0.3341], ["In", 0.253, 0.0025, 0.332], ["Ga", 0.9925, 0.7452, 0.3326], ["In", 0.2554, 0.5036, 0.3315], ["Ga", 0.4989, 0.2485, 0.3305], ["In", 0.756, 0.0067, 0.335], ["Ga", 0.507, 0.7564, 0.3311], ["In", 0.7583, 0.5077, 0.334], ["As", 0.1151, 0.125, 0.2905], ["As", 0.385, 0.375, 0.2905], ["As", 0.1151, 0.625, 0.2905], ["As", 0.385, 0.875, 0.2905], ["As", 0.6151, 0.125, 0.2905], ["As", 0.885, 0.375, 0.2905], ["As", 0.6151, 0.625, 0.2905], ["As", 0.885, 0.875, 0.2905], ["Ga", 0.0, 0.0, 0.249], ["In", 0.25, 0.25, 0.249], ["Ga", 0.0, 0.5, 0.249], ["In", 0.25, 0.75, 0.249], ["Ga", 0.5, 0.0, 0.249], ["In", 0.75, 0.25, 0.249], ["Ga", 0.5, 0.5, 0.249], ["In", 0.75, 0.75, 0.249], ["As", 0.1151, 0.375, 0.2075], ["As", 0.385, 0.125, 0.2075], ["As", 0.1151, 0.875, 0.2075], ["As", 0.385, 0.625, 0.2075], ["As", 0.6151, 0.375, 0.2075], ["As", 0.885, 0.125, 0.2075], ["As", 0.6151, 0.875, 0.2075], ["As", 0.885, 0.625, 0.2075], ["Ga", 0.0, 0.25, 0.166], ["In", 0.25, 0.0, 0.166], ["Ga", 0.0, 0.75, 0.166], ["In", 0.25, 0.5, 0.166], ["Ga", 0.5, 0.25, 0.166], ["In", 0.75, 0.0, 0.166], ["Ga", 0.5, 0.75, 0.166], ["In", 0.75, 0.5, 0.166], ["As", 0.1151, 0.125, 0.1245], ["As", 0.385, 0.375, 0.1245], ["As", 0.1151, 0.625, 0.1245], ["As", 0.385, 0.875, 0.1245], ["As", 0.6151, 0.125, 0.1245], ["As", 0.885, 0.375, 0.1245], ["As", 0.6151, 0.625, 0.1245], ["As", 0.885, 0.875, 0.1245], ["Ga", 0.0006, 0.0017, 0.082], ["In", 0.2476, 0.2519, 0.0823], ["Ga", 0.999, 0.5034, 0.084], ["In", 0.2485, 0.7556, 0.0796], ["Ga", 0.4901, 0.0092, 0.0855], ["In", 0.7478, 0.257, 0.0808], ["Ga", 0.4999, 0.5033, 0.0827], ["In", 0.75, 0.7536, 0.083], ["As", 0.1175, 0.3868, 0.0398], ["As", 0.3839, 0.1316, 0.04], ["As", 0.1297, 0.905, 0.0379], ["As", 0.4004, 0.634, 0.0399], ["As", 0.6185, 0.3917, 0.0369], ["As", 0.883, 0.1286, 0.0371], ["As", 0.6202, 0.9045, 0.0463], ["As", 0.8973, 0.6355, 0.0422], ["Ga", 0.0192, 0.243, 0.0008], ["In", 0.2934, 0.0017, 0.9855], ["Ga", 0.0253, 0.7624, 0.0028], ["In", 0.2724, 0.4982, 1.0], ["Ga", 0.4926, 0.2635, 0.9976], ["In", 0.6862, 0.0709, 0.0003], ["Ga", 0.4985, 0.8057, 0.0032], ["In", 0.7508, 0.5368, 0.9982], ["Mg", 0.6686, 0.6297, 0.735], ["Mg", 0.8307, 0.5222, 0.9072], ["Mg", 0.1052, 0.5903, 0.932], ["Mg", 0.9437, 0.8776, 0.4877], ["Mg", 0.9381, 0.7115, 0.5652], ["N", 0.853, 0.0051, 0.7406], ["Mg", 0.982, 0.0512, 0.7752], ["Mg", 0.6429, 0.0642, 0.6234], ["Mg", 0.2479, 0.0356, 0.4625], ["O", 0.2075, 0.4732, 0.752], ["Mg", 0.2193, 0.1775, 0.808], ["Mg", 0.9799, 0.5368, 0.6833], ["Mg", 0.3195, 0.3513, 0.7579], ["Mg", 0.1472, 0.7232, 0.4967], ["Mg", 0.7394, 0.5968, 0.6462], ["Mg", 0.44, 0.8294, 0.4912], ["Mg", 0.0982, 0.1208, 0.9015], ["Mg", 0.4995, 0.5044, 0.7008], ["Mg", 0.7068, 0.3835, 0.7996], ["O", 0.5681, 0.7472, 0.8825], ["Mg", 0.2988, 0.6422, 0.6244], ["O", 0.0335, 0.6744, 0.7968], ["Mg", 0.9279, 0.5788, 0.759], ["N", 0.7637, 0.5247, 0.7692], ["O", 0.0863, 0.4507, 0.8298], ["Mg", 0.188, 0.0829, 0.7431], ["Mg", 0.2802, 0.7235, 0.9528], ["O", 0.366, 0.0991, 0.6654], ["Mg", 0.3142, 0.5577, 0.4756], ["O", 0.1694, 0.7372, 0.6436], ["Mg", 0.5916, 0.4385, 0.8827], ["Mg", 0.8933, 0.1932, 0.6241], ["O", 0.0831, 0.6994, 0.8885], ["N", 0.0088, 0.1789, 0.6707], ["Mg", 0.9808, 0.0153, 0.69], ["Mg", 0.6082, 0.8406, 0.7688], ["Mg", 0.0027, 0.5683, 0.8588], ["Mg", 0.4746, 0.9916, 0.688], ["Mg", 0.4295, 0.6463, 0.8772], ["Mg", 0.687, 0.9941, 0.9118], ["N", 0.8537, 0.454, 0.5406], ["N", 0.3763, 0.8512, 0.9746], ["O", 0.9416, 0.8289, 0.9642], ["Mg", 0.902, 0.2446, 0.7112], ["O", 0.5273, 0.1132, 0.7265], ["O", 0.112, 0.6612, 0.5667], ["O", 0.4467, 0.8493, 0.7781], ["N", 0.0704, 0.2128, 0.9541], ["O", 0.4975, 0.6148, 0.7468], ["Mg", 0.0899, 0.5661, 0.6162], ["N", 0.0736, 0.1999, 0.7758], ["O", 0.6729, 0.134, 0.5384], ["Mg", 0.8415, 0.2671, 0.8743], ["Mg", 0.6526, 0.2425, 0.9145], ["O", 0.5057, 0.3105, 0.6167], ["O", 0.2338, 0.3436, 0.9013], ["O", 0.2071, 0.098, 0.8572], ["O", 0.7201, 0.9464, 0.5947], ["Mg", 0.9638, 0.2908, 0.5531], ["Mg", 0.8302, 0.0832, 0.5386], ["O", 0.2415, 0.2356, 0.7186], ["Mg", 0.4548, 0.574, 0.7993], ["O", 0.6636, 0.8005, 0.462], ["N", 0.9748, 0.6963, 0.7158], ["N", 0.7606, 0.6201, 0.9483], ["Mg", 0.2408, 0.4312, 0.8505], ["Mg", 0.7035, 0.7971, 0.5146], ["Mg", 0.4844, 0.7249, 0.6494], ["O", 0.4959, 0.0653, 0.5915], ["Mg", 0.0585, 0.1434, 0.4937], ["Mg", 0.8764, 0.009, 0.8727], ["Mg", 0.2363, 0.841, 0.6837], ["Mg", 0.6681, 0.3248, 0.6479], ["Mg", 0.5891, 0.2721, 0.7384], ["Mg", 0.196, 0.1333, 0.6687], ["Mg", 0.9965, 0.2993, 0.8177], ["Mg", 0.6068, 0.9938, 0.5532], ["O", 0.6267, 0.0072, 0.8044], ["Mg", 0.3172, 0.2185, 0.877], ["Mg", 0.4566, 0.6913, 0.5507], ["N", 0.2283, 0.214, 0.4672], ["O", 0.1256, 0.9414, 0.7755], ["Mg", 0.3607, 0.3137, 0.4928], ["O", 0.9059, 0.2014, 0.5081], ["Mg", 0.5866, 0.2347, 0.5721], ["Mg", 0.3986, 0.2058, 0.7048], ["O", 0.7696, 0.9803, 0.9597], ["Mg", 0.6621, 0.7942, 0.5874], ["O", 0.9414, 0.0841, 0.5836], ["N", 0.7295, 0.2683, 0.7039], ["O", 0.692, 0.3301, 0.4714], ["O", 0.946, 0.4147, 0.7224], ["Mg", 0.8804, 0.9455, 0.6085], ["Mg", 0.1986, 0.582, 0.7085], ["Mg", 0.5596, 0.4314, 0.5016], ["O", 0.412, 0.835, 0.6863], ["O", 0.1524, 0.9866, 0.6957], ["N", 0.4222, 0.5549, 0.6524], ["O", 0.9949, 0.4871, 0.9113], ["Mg", 0.2255, 0.7275, 0.8612], ["O", 0.4991, 0.2876, 0.5233], ["Mg", 0.4024, 0.7502, 0.7352], ["Mg", 0.6919, 0.1601, 0.8265], ["Mg", 0.7718, 0.8045, 0.9561], ["N", 0.7474, 0.1238, 0.8815], ["O", 0.3655, 0.3426, 0.9753], ["O", 0.8777, 0.8924, 0.6657], ["O", 0.6321, 0.9983, 0.6718], ["O", 0.0041, 0.2374, 0.8732], ["O", 0.2368, 0.7335, 0.7307], ["N", 0.7168, 0.7902, 0.8123], ["O", 0.8692, 0.8988, 0.4357], ["Mg", 0.2951, 0.4241, 0.6456], ["N", 0.5827, 0.1728, 0.9645], ["Mg", 0.9451, 0.5576, 0.5056], ["O", 0.2412, 0.2645, 0.624], ["O", 0.9792, 0.7247, 0.5069], ["Mg", 0.8663, 0.4585, 0.5996], ["O", 0.7386, 0.3798, 0.9003], ["O", 0.6693, 0.5254, 0.6913], ["Mg", 0.1481, 0.8179, 0.5927], ["Mg", 0.391, 0.9199, 0.5816], ["N", 0.4825, 0.283, 0.8896], ["Mg", 0.4765, 0.8441, 0.9237], ["N", 0.9173, 0.5949, 0.6322], ["O", 0.4967, 0.5367, 0.9128], ["Mg", 0.0897, 0.7804, 0.7534], ["Mg", 0.9004, 0.7561, 0.8214], ["N", 0.4379, 0.4473, 0.4597], ["Mg", 0.2933, 0.9615, 0.8856], ["Mg", 0.4812, 0.3197, 0.8308], ["O", 0.7655, 0.7045, 0.556], ["Mg", 0.0635, 0.3423, 0.9102], ["Mg", 0.2993, 0.9172, 0.7907], ["O", 0.2266, 0.9639, 0.5822], ["Mg", 0.4691, 0.118, 0.9223], ["O", 0.8054, 0.8666, 0.8986], ["O", 0.1317, 0.6823, 0.9768], ["N", 0.3226, 0.6983, 0.5112], ["Mg", 0.8579, 0.8306, 0.7211], ["O", 0.3928, 0.9516, 0.4556], ["N", 0.1642, 0.6172, 0.4481], ["N", 0.6211, 0.0914, 0.4473], ["Mg", 0.7742, 0.4291, 0.7211], ["O", 0.5204, 0.9777, 0.8936], ["Mg", 0.8465, 0.3507, 0.491], ["Mg", 0.7062, 0.8561, 0.6688], ["Mg", 0.6107, 0.197, 0.4936], ["Mg", 0.9744, 0.8115, 0.9089], ["Mg", 0.115, 0.0886, 0.5741], ["Mg", 0.1074, 0.3442, 0.7305], ["N", 0.3133, 0.5902, 0.8349], ["O", 0.0123, 0.9799, 0.9047], ["O", 0.3266, 0.0794, 0.7791], ["Mg", 0.223, 0.3417, 0.5708], ["N", 0.5423, 0.8414, 0.5403], ["O", 0.2587, 0.4366, 0.5171], ["Mg", 0.2444, 0.2411, 0.9528], ["O", 0.451, 0.3564, 0.7225], ["Mg", 0.7048, 0.0889, 0.712], ["Mg", 0.5219, 0.4778, 0.6061], ["O", 0.986, 0.8305, 0.5993], ["N", 0.8409, 0.6238, 0.8583], ["Mg", 0.73, 0.9625, 0.4619], ["Mg", 0.3952, 0.1788, 0.6186], ["N", 0.2959, 0.0882, 0.9298], ["O", 0.646, 0.735, 0.6378], ["O", 0.8042, 0.9378, 0.5115], ["O", 0.9665, 0.3335, 0.6063], ["Mg", 0.7323, 0.7471, 0.8715], ["Mg", 0.3796, 0.4223, 0.9241], ["Mg", 0.4982, 0.0959, 0.7805], ["Mg", 0.713, 0.5463, 0.5576], ["N", 0.1382, 0.472, 0.6685], ["Mg", 0.7196, 0.6055, 0.8162], ["O", 0.6958, 0.4709, 0.6117], ["O", 0.6912, 0.7928, 0.7223], ["O", 0.7257, 0.2042, 0.6158], ["Mg", 0.1685, 0.564, 0.7964], ["O", 0.2411, 0.8774, 0.8409], ["Mg", 0.6006, 0.6466, 0.9324], ["O", 0.3351, 0.7739, 0.9018], ["O", 0.5776, 0.4925, 0.8296], ["O", 0.596, 0.7886, 0.9606], ["N", 0.9944, 0.432, 0.4704], ["O", 0.9332, 0.9482, 0.8238], ["Mg", 0.9798, 0.7544, 0.652], ["Mg", 0.1042, 0.962, 0.8321], ["N", 0.0782, 0.9852, 0.4681], ["Mg", 0.7842, 0.9479, 0.7936], ["N", 0.1244, 0.233, 0.5414], ["O", 0.5464, 0.5403, 0.55], ["Mg", 0.935, 0.9976, 0.9559], ["Mg", 0.1331, 0.3509, 0.4948], ["Mg", 0.2416, 0.5759, 0.5477], ["O", 0.8253, 0.2848, 0.8201], ["O", 0.2482, 0.4974, 0.5958], ["O", 0.3168, 0.3117, 0.8183], ["Mg", 0.0804, 0.3218, 0.6452], ["O", 0.2702, 0.5492, 0.9431], ["O", 0.3962, 0.7564, 0.6006], ["N", 0.5849, 0.253, 0.7943], ["Mg", 0.5743, 0.8901, 0.8436]]}, "structure_after_r2scan": {"lattice_angstrom": [[11.782, 0.0, 0.0], [0.0, 11.782, 0.0], [0.0, 0.0, 35.488]], "sites_fractional": [["Ga", 0.9931, 0.9697, 0.4203], ["In", 0.2443, 0.2481, 0.4114], ["Ga", 0.0436, 0.4958, 0.4296], ["In", 0.2154, 0.7112, 0.4084], ["Ga", 0.4947, 0.9994, 0.4214], ["In", 0.6987, 0.2141, 0.4193], ["Ga", 0.4756, 0.4603, 0.411], ["In", 0.7527, 0.7544, 0.4105], ["As", 0.1135, 0.3806, 0.3735], ["As", 0.3882, 0.1232, 0.3742], ["As", 0.11, 0.8689, 0.3718], ["As", 0.394, 0.6254, 0.3749], ["As", 0.6143, 0.3634, 0.372], ["As", 0.8865, 0.1291, 0.3817], ["As", 0.605, 0.876, 0.3729], ["As", 0.8945, 0.6148, 0.3794], ["Ga", 0.9959, 0.2482, 0.3344], ["In", 0.2502, 0.9991, 0.3326], ["Ga", 0.9914, 0.7424, 0.3322], ["In", 0.2529, 0.5011, 0.3323], ["Ga", 0.4969, 0.2458, 0.3304], ["In", 0.7532, 0.0037, 0.3355], ["Ga", 0.5024, 0.7513, 0.3309], ["In", 0.7546, 0.5028, 0.3342], ["As", 0.1151, 0.125, 0.2905], ["As", 0.385, 0.375, 0.2905], ["As", 0.1151, 0.625, 0.2905], ["As", 0.385, 0.875, 0.2905], ["As", 0.6151, 0.125, 0.2905], ["As", 0.885, 0.375, 0.2905], ["As", 0.6151, 0.625, 0.2905], ["As", 0.885, 0.875, 0.2905], ["Ga", 0.0, 0.0, 0.249], ["In", 0.25, 0.25, 0.249], ["Ga", 0.0, 0.5, 0.249], ["In", 0.25, 0.75, 0.249], ["Ga", 0.5, 0.0, 0.249], ["In", 0.75, 0.25, 0.249], ["Ga", 0.5, 0.5, 0.249], ["In", 0.75, 0.75, 0.249], ["As", 0.1151, 0.375, 0.2075], ["As", 0.385, 0.125, 0.2075], ["As", 0.1151, 0.875, 0.2075], ["As", 0.385, 0.625, 0.2075], ["As", 0.6151, 0.375, 0.2075], ["As", 0.885, 0.125, 0.2075], ["As", 0.6151, 0.875, 0.2075], ["As", 0.885, 0.625, 0.2075], ["Ga", 0.0, 0.25, 0.166], ["In", 0.25, 0.0, 0.166], ["Ga", 0.0, 0.75, 0.166], ["In", 0.25, 0.5, 0.166], ["Ga", 0.5, 0.25, 0.166], ["In", 0.75, 0.0, 0.166], ["Ga", 0.5, 0.75, 0.166], ["In", 0.75, 0.5, 0.166], ["As", 0.1151, 0.125, 0.1245], ["As", 0.385, 0.375, 0.1245], ["As", 0.1151, 0.625, 0.1245], ["As", 0.385, 0.875, 0.1245], ["As", 0.6151, 0.125, 0.1245], ["As", 0.885, 0.375, 0.1245], ["As", 0.6151, 0.625, 0.1245], ["As", 0.885, 0.875, 0.1245], ["Ga", 0.0011, 0.999, 0.0817], ["In", 0.2488, 0.2486, 0.082], ["Ga", 0.0007, 0.4996, 0.0841], ["In", 0.2498, 0.7522, 0.0798], ["Ga", 0.4929, 0.0052, 0.085], ["In", 0.7488, 0.2541, 0.0813], ["Ga", 0.5027, 0.4985, 0.0826], ["In", 0.7518, 0.7506, 0.0831], ["As", 0.1128, 0.3764, 0.0391], ["As", 0.3796, 0.1193, 0.0401], ["As", 0.1267, 0.8948, 0.0374], ["As", 0.3964, 0.6232, 0.0399], ["As", 0.6149, 0.3799, 0.0367], ["As", 0.8775, 0.1199, 0.0379], ["As", 0.6164, 0.8917, 0.0457], ["As", 0.8941, 0.6264, 0.0426], ["Ga", 0.0168, 0.2274, 0.0011], ["In", 0.2888, 0.9827, 0.9857], ["Ga", 0.0237, 0.746, 0.0031], ["In", 0.2728, 0.4797, 1.0], ["Ga", 0.4903, 0.246, 0.9978], ["In", 0.6849, 0.054, 1.0], ["Ga", 0.4945, 0.7872, 0.0034], ["In", 0.7512, 0.521, 0.9986], ["Mg", 0.6587, 0.597, 0.7344], ["Mg", 0.8267, 0.495, 0.9075], ["Mg", 0.1006, 0.5667, 0.9329], ["Mg", 0.9343, 0.8549, 0.4855], ["Mg", 0.9255, 0.6854, 0.5641], ["N", 0.8458, 0.9729, 0.7407], ["Mg", 0.9755, 0.0203, 0.7754], ["Mg", 0.6331, 0.0344, 0.6231], ["Mg", 0.2383, 0.0175, 0.4606], ["O", 0.1959, 0.4394, 0.7523], ["Mg", 0.2178, 0.147, 0.8083], ["Mg", 0.9718, 0.5063, 0.6824], ["Mg", 0.3117, 0.3215, 0.7576], ["Mg", 0.1344, 0.6971, 0.5002], ["Mg", 0.73, 0.5663, 0.6456], ["Mg", 0.4262, 0.8083, 0.4908], ["Mg", 0.0986, 0.0942, 0.9024], ["Mg", 0.4901, 0.4718, 0.6999], ["Mg", 0.7032, 0.3524, 0.7992], ["O", 0.5648, 0.7209, 0.8831], ["Mg", 0.2929, 0.6143, 0.6235], ["O", 0.0271, 0.6431, 0.7958], ["Mg", 0.9199, 0.549, 0.7582], ["N", 0.756, 0.4938, 0.7684], ["O", 0.0817, 0.4208, 0.831], ["Mg", 0.1824, 0.0479, 0.7437], ["Mg", 0.2764, 0.7035, 0.9533], ["O", 0.3563, 0.0683, 0.6648], ["Mg", 0.3021, 0.5351, 0.4742], ["O", 0.1608, 0.7066, 0.6413], ["Mg", 0.5872, 0.4112, 0.8829], ["Mg", 0.8836, 0.1628, 0.6231], ["O", 0.0777, 0.6728, 0.8886], ["N", 0.9994, 0.1464, 0.6695], ["Mg", 0.9708, 0.9837, 0.6903], ["Mg", 0.6018, 0.8091, 0.7691], ["Mg", 0.9984, 0.5391, 0.8599], ["Mg", 0.4652, 0.9605, 0.6877], ["Mg", 0.4257, 0.6198, 0.8775], ["Mg", 0.6829, 0.9669, 0.9116], ["N", 0.8478, 0.4285, 0.5402], ["N", 0.3731, 0.8334, 0.9741], ["O", 0.9373, 0.8083, 0.9648], ["Mg", 0.8909, 0.2138, 0.7085], ["O", 0.5179, 0.0817, 0.7263], ["O", 0.1029, 0.638, 0.5625], ["O", 0.4396, 0.8104, 0.7787], ["N", 0.068, 0.1908, 0.9549], ["O", 0.4878, 0.5809, 0.7459], ["Mg", 0.0822, 0.5431, 0.6158], ["N", 0.0703, 0.1669, 0.7771], ["O", 0.6611, 0.1074, 0.5371], ["Mg", 0.8375, 0.2397, 0.8743], ["Mg", 0.6481, 0.2155, 0.9139], ["O", 0.4964, 0.2814, 0.616], ["O", 0.2311, 0.3184, 0.9017], ["O", 0.2055, 0.0708, 0.8576], ["O", 0.7092, 0.9181, 0.5936], ["Mg", 0.953, 0.2679, 0.5521], ["Mg", 0.8194, 0.0586, 0.538], ["O", 0.2318, 0.2019, 0.7187], ["Mg", 0.4491, 0.5472, 0.7993], ["O", 0.6625, 0.7797, 0.4598], ["N", 0.9649, 0.6655, 0.7149], ["N", 0.7599, 0.599, 0.9477], ["Mg", 0.2372, 0.4032, 0.8504], ["Mg", 0.6964, 0.7732, 0.5129], ["Mg", 0.4772, 0.6937, 0.6492], ["O", 0.4855, 0.0373, 0.5909], ["Mg", 0.0466, 0.1207, 0.4933], ["Mg", 0.8739, 0.9831, 0.873], ["Mg", 0.2265, 0.8078, 0.6831], ["Mg", 0.6577, 0.294, 0.6471], ["Mg", 0.5808, 0.2414, 0.7379], ["Mg", 0.1851, 0.1018, 0.6693], ["Mg", 0.9936, 0.2678, 0.8186], ["Mg", 0.5961, 0.9673, 0.5525], ["O", 0.6196, 0.9761, 0.8044], ["Mg", 0.3146, 0.1929, 0.8776], ["Mg", 0.4503, 0.6653, 0.549], ["N", 0.2167, 0.194, 0.4657], ["O", 0.1203, 0.9082, 0.7756], ["Mg", 0.3475, 0.2893, 0.4924], ["O", 0.8933, 0.178, 0.507], ["Mg", 0.5759, 0.2063, 0.5716], ["Mg", 0.3889, 0.1733, 0.7049], ["O", 0.7654, 0.9594, 0.9597], ["Mg", 0.6513, 0.7658, 0.5863], ["O", 0.932, 0.0545, 0.5825], ["N", 0.7195, 0.2362, 0.7027], ["O", 0.6797, 0.3123, 0.4715], ["O", 0.9379, 0.3805, 0.721], ["Mg", 0.8696, 0.9165, 0.6079], ["Mg", 0.1901, 0.546, 0.7085], ["Mg", 0.5456, 0.4069, 0.5001], ["O", 0.4031, 0.8034, 0.6859], ["O", 0.1434, 0.9534, 0.6956], ["N", 0.4136, 0.5242, 0.6514], ["O", 0.9914, 0.4611, 0.9128], ["Mg", 0.2212, 0.6998, 0.8618], ["O", 0.4865, 0.2629, 0.5222], ["Mg", 0.3936, 0.717, 0.7347], ["Mg", 0.6868, 0.1307, 0.8266], ["Mg", 0.7687, 0.7822, 0.9565], ["N", 0.743, 0.0965, 0.8815], ["O", 0.3619, 0.3239, 0.9757], ["O", 0.8662, 0.8625, 0.6655], ["O", 0.6227, 0.967, 0.6714], ["O", 0.0004, 0.2087, 0.8742], ["O", 0.228, 0.6988, 0.7294], ["N", 0.7128, 0.76, 0.8122], ["O", 0.8617, 0.8875, 0.4334], ["Mg", 0.2847, 0.3969, 0.6444], ["N", 0.5784, 0.1534, 0.9647], ["Mg", 0.9329, 0.5348, 0.5045], ["O", 0.2318, 0.2369, 0.6229], ["O", 0.9642, 0.7018, 0.5054], ["Mg", 0.8578, 0.4306, 0.5991], ["O", 0.735, 0.3531, 0.9004], ["O", 0.6605, 0.4931, 0.6905], ["Mg", 0.1355, 0.7908, 0.5919], ["Mg", 0.3797, 0.8921, 0.5819], ["N", 0.4796, 0.2565, 0.8892], ["Mg", 0.4738, 0.8181, 0.9239], ["N", 0.908, 0.5664, 0.6312], ["O", 0.4942, 0.511, 0.9133], ["Mg", 0.0821, 0.7486, 0.7525], ["Mg", 0.8962, 0.7245, 0.8213], ["N", 0.4225, 0.4214, 0.4566], ["Mg", 0.2925, 0.9349, 0.886], ["Mg", 0.4781, 0.2936, 0.8304], ["O", 0.7541, 0.6768, 0.5544], ["Mg", 0.0601, 0.3165, 0.9103], ["Mg", 0.295, 0.8841, 0.7915], ["O", 0.2148, 0.9363, 0.5815], ["Mg", 0.4647, 0.0936, 0.9233], ["O", 0.8013, 0.8398, 0.8989], ["O", 0.1277, 0.6658, 0.9763], ["N", 0.314, 0.6737, 0.5105], ["Mg", 0.8484, 0.799, 0.7214], ["O", 0.3843, 0.9331, 0.4539], ["N", 0.1536, 0.6005, 0.4483], ["N", 0.6145, 0.0743, 0.4461], ["Mg", 0.7657, 0.3975, 0.7203], ["O", 0.5147, 0.9523, 0.894], ["Mg", 0.8364, 0.3286, 0.4902], ["Mg", 0.6962, 0.8244, 0.6689], ["Mg", 0.6006, 0.1755, 0.493], ["Mg", 0.9715, 0.7866, 0.9097], ["Mg", 0.1048, 0.0643, 0.5736], ["Mg", 0.0959, 0.3057, 0.7336], ["N", 0.3079, 0.5624, 0.8352], ["O", 0.0099, 0.9546, 0.9052], ["O", 0.3223, 0.046, 0.7794], ["Mg", 0.2111, 0.315, 0.5704], ["N", 0.5346, 0.8155, 0.5381], ["O", 0.2479, 0.4137, 0.5151], ["Mg", 0.2417, 0.2201, 0.9537], ["O", 0.4423, 0.3241, 0.7219], ["Mg", 0.6958, 0.0563, 0.7122], ["Mg", 0.5127, 0.4486, 0.6054], ["O", 0.9742, 0.8005, 0.5989], ["N", 0.8364, 0.593, 0.8583], ["Mg", 0.7221, 0.9446, 0.4611], ["Mg", 0.385, 0.1509, 0.6186], ["N", 0.2907, 0.0669, 0.9298], ["O", 0.6378, 0.7047, 0.6368], ["O", 0.7964, 0.9146, 0.5101], ["O", 0.9561, 0.3036, 0.6059], ["Mg", 0.7299, 0.7185, 0.8717], ["Mg", 0.3751, 0.3993, 0.9241], ["Mg", 0.4926, 0.0676, 0.7807], ["Mg", 0.7041, 0.5176, 0.5565], ["N", 0.1292, 0.4454, 0.6666], ["Mg", 0.715, 0.5754, 0.8161], ["O", 0.6862, 0.442, 0.6103], ["O", 0.6817, 0.7603, 0.722], ["O", 0.7157, 0.1742, 0.6147], ["Mg", 0.1609, 0.5335, 0.7967], ["O", 0.2366, 0.8498, 0.8418], ["Mg", 0.5979, 0.6209, 0.9331], ["O", 0.3325, 0.7476, 0.9021], ["O", 0.5708, 0.4633, 0.8295], ["O", 0.5922, 0.764, 0.9614], ["N", 0.9834, 0.4118, 0.4683], ["O", 0.9286, 0.9203, 0.8242], ["Mg", 0.9664, 0.7248, 0.6519], ["Mg", 0.1004, 0.9347, 0.8323], ["N", 0.0703, 0.9645, 0.4677], ["Mg", 0.7782, 0.9176, 0.7941], ["N", 0.1133, 0.2091, 0.54], ["O", 0.537, 0.5127, 0.5482], ["Mg", 0.9315, 0.9752, 0.9561], ["Mg", 0.1207, 0.3289, 0.4933], ["Mg", 0.2353, 0.55, 0.5466], ["O", 0.822, 0.2555, 0.8201], ["O", 0.2382, 0.4715, 0.5944], ["O", 0.3131, 0.2837, 0.818], ["Mg", 0.0706, 0.2929, 0.6451], ["O", 0.2666, 0.5279, 0.9432], ["O", 0.3922, 0.7277, 0.5999], ["N", 0.5801, 0.2228, 0.7939], ["Mg", 0.5691, 0.8604, 0.8439]]}, "definitions": "The barrier for holes is the channel's valence edge less the insulator's, and that for electrons is the insulator's conduction edge less the channel's. By our own rule, the glass's valence edge passes over one filled level for every 20 anions, which in oxides usually puts it 0.2 to 0.7 eV under the highest, and with nitrogen can put it further. Its conduction edge passes over up to as many empty levels that are spread over fewer than ten atoms.", "run_times": ["r²SCAN and HSE06 on the channel's crystal in our DFT code (8 atoms): 279 s on 16 vCPUs (AMD EPYC).", "melt, quench and vibrations of the glass with PET-MAD, 6 runs (140 atoms): 3,152 to 3,461 s each on 4 vCPUs (AMD EPYC).", "r²SCAN relaxation of the glass in our DFT code, 6 runs (140 atoms): 93 to 361 s each on 16 vCPUs (AMD EPYC).", "levels of the glass in our DFT code, once with HSE06 and twice with dielectric-dependent PBE0, 6 runs (140 atoms): 344 to 725 s each on 16 vCPUs (AMD EPYC, Intel Xeon).", "melt and quench of the insulator on the channel with PET-MAD, 10 runs (291 atoms): 701 to 1,598 s each on 16 vCPUs (AMD EPYC, Intel Xeon).", "r²SCAN relaxation of the stack in our DFT code, 10 runs (291 atoms): 402 to 1,300 s each on 16 vCPUs (Intel Xeon)."]}